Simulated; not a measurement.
{"formula": "Na2Cu2S3", "space_group": "C2/m", "property": "optical response and colour of a metal", "method": {"name": "r²SCAN", "program": "dft", "known_error": "In our tests on 21 metals, its reflectance near 633 nm missed the measured one by 4 percentage points in the median, but by 19 to 28 in copper, TiN and AuAl₂, and in an earlier test by 38 in VN."}, "notes": ["The spectrum is that of independent particles, without local fields or spin–orbit coupling. The free electrons' damping isn't calculated, but taken as 0.1 eV. The transitions between bands are smeared by 0.1 eV, and their lifetimes, which would smooth peaks and dips, are left out.", "A reflectance is a flat surface's at normal incidence, and the colour is that of its mirror reflection in daylight. They and ε are means over polarisations. The film is free-standing and has that mean ε, and the sunlight is AM1.5G. The sphere is far smaller than the wavelength, and a value for a range is a mean over photon energy. The dip is the lowest clear local minimum from 390 to 750 nm, and its place is only rough.", "r²SCAN puts the filled d bands of Cu too high, so any transitions from them begin too low, in a true metal by some tenths of an eV.", "The lowest plasmon is taken as the first energy at which ε₁ rises through zero with an ε₂ under 2, or under 5 if that zero is sharp. The strongest peak of energy loss can lie far higher."], "values": {"unscreened_plasma_energy_of_free_electrons_eV": 1.94, "least_unscreened_plasma_energy_over_polarisations_eV": 1.12, "polarisation_of_plasmon_and_onset": "in the direction in which the crystal conducts best", "lowest_plasmon_eV": 1.76, "interband_onset_eV": null, "width_of_clear_window_above_plasmon_eV": 0.0, "reflectance_percent": {"450 nm": 13, "550 nm": 15, "633 nm": 17, "650 nm": 16}, "permittivity_at_633_nm": {"ε1": 4.1, "ε2": 3.0}, "dip_in_reflectance": {"wavelength_nm": 400, "reflectance_percent": 12}, "interband_ε2": {"0.5 eV": 14, "0.75 eV": 5.9, "1 eV": 2.7, "1.25 eV": 1.6, "1.5 eV": 1.3, "2 eV": 3.2, "3 eV": 1.6, "5 eV": 3.8}, "colour_CIELAB": {"L*": 46, "a*": 5, "b*": 5, "C*": 7}, "sunlight_absorbed_by_an_opaque_piece_percent": 74, "daylight_through_a_10_nm_film_percent": 75, "width_of_hyperbolic_range_eV": 0.22, "absorption_of_a_small_sphere_in_water_um2_per_um3": {"400 to 700 nm": 10, "700 to 1350 nm": 16}, "mean_interband_ε2_from_800_to_2500_nm": 4.0}, "structure": {"cell": {"a": 14.978, "b": 3.823, "c": 10.699, "beta": 124.83}, "sites": [["Na", "4i", 0.123, 0, 0.4695], ["Na", "4i", 0.2334, 0, 0.837], ["Cu", "4i", 0.0869, 0, 0.1516], ["Cu", "4i", 0.4664, 0, 0.1921], ["S", "4i", 0.1065, 0, 0.9526], ["S", "4i", 0.3473, 0, 0.7048], ["S", "4i", 0.435, 0, 0.3806]], "relaxed_in": "r²SCAN", "starting_structure": "a calculated one from the Alexandria database"}, "ground_state": {"method": "r²SCAN", "program": "dft", "energy_above_hull_meV_per_atom": 23, "magnetic_order": "none"}, "notes_on_the_results": {"notes": ["The free electrons' plasma energy is 1.94 eV (2.8 along b, 1.5 at 4° from c and 1.1 nearly perpendicular to the bc plane). The plasmon is given for light polarised in the direction in which the crystal conducts best. With the transitions between bands, the lowest plasmon lies at 1.76 eV, where that polarisation's ε₁ rises through zero and ε₂, with the free electrons' part, is 1.2.", "Up to 8 eV, the mean ε₂ of the transitions between bands has local peaks of 3.1 at 2.1 eV, 2.2 at 3.8 eV, 6.7 at 6.8 eV and 8.0 at 7.7 eV. For light polarised in the direction in which the crystal conducts best, the ε₂ of the transitions between bands is already over 1 at 0.3 eV, the lowest energy that is looked at, so no onset is given. But it falls under 1 higher up. Counting only energies below 5 eV, it stays there longest from 2.92 eV, and that stretch ends at 4.20 eV. It is over 1 at the plasmon, so no clear window, in which it would stay under 1, opens there.", "At 633 nm, by axis, ε is 1.7 + 1.4i along b, 4.8 + 1.6i along a and 5.8 + 6.1i perpendicular to the ab plane. Depending on the polarisation, the reflectance runs from 7 to 28%, a contrast of 22 points by the unrounded values.", "Between 0.5 and 5 eV, a small sphere of it in water absorbs with its most prominent peak at 1.26 eV, where its cross-section for each volume is 28 μm² per μm³ and ε is −3.5 + 2.0i for the polarisation that absorbs most. The sphere's plasmon needs ε₁ near −3.5 and a small ε₂.", "From 1.14 eV to 1.36 eV the crystal is hyperbolic: ε₁ is negative for one polarisation and positive for another, and in both larger in size than ε₂. The loss matters least at 1.26 eV, where ε is −3.5 + 2.0i along b and 2.5 + 1.4i nearly perpendicular to the bc plane. Its lower end is set by the positive ε₁, and just beyond it ε is 1.9 + 2.0i nearly perpendicular to the bc plane. Its upper end is set by the negative ε₁, and just beyond it ε is −1.8 + 1.9i along b."]}, "run_times": {"this_property": ["r²SCAN single point with independent-particle optics (14 atoms, 240 k-points, 149 bands, k·p interpolation between the k-points): 38 s on 16 vCPUs (Intel Xeon)."]}}